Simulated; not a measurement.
{"formula": "YCoAs2", "space_group": "P4/nmm", "property": "band gap", "method": {"name": "HSE06, without phonons or spin–orbit coupling", "program": "dft", "known_error": "In our tests HSE06 closed several narrow gaps, of up to 0.3 eV, and an optical one of 0.75 eV. A zero can also be false where the real crystal has a lower symmetry."}, "notes": ["The run keeps the crystal's symmetry, so it could miss a gap that needs orbitals or charges to order.", "The remaining notes are on the crystal's structure and ground state.", "r²SCAN puts the magnetic metals Cr, Fe and Co too low in energy beside many of their compounds, so one that has been made can seem unstable, most of all where that element is among its competing phases.", "r²SCAN can give a metal moments that are too large, or that the real one lacks, and can choose the wrong order."], "caution": "Some of these results are doubtful; see the notes after them.", "structure": {"origin_choice": 2, "cell": {"a": 3.935, "c": 9.383}, "sites": [["Y", "2c", 0.25, 0.25, 0.26], ["Co", "2a", 0.75, 0.25, 0], ["As", "2b", 0.75, 0.25, 0.5], ["As", "2c", 0.25, 0.25, 0.8671]], "relaxed_in": "r²SCAN", "starting_structure": "a calculated one from the Alexandria database"}, "values": {"band_gap_eV": 0.0, "sizes_of_the_largest_moments_within_atomic_spheres_μB": {"Co": 1.65}}, "ground_state": {"method": "r²SCAN", "program": "dft", "energy_above_hull_meV_per_atom": 130, "band_gap_eV": 0.0, "magnetic_order": "antiferromagnetic", "kind_of_order_is_decided_in_this_method": false}, "notes_on_the_results": {"notes": ["The moments change markedly in HSE06: one on Co is 1.65 μB, against 0.79 μB in r²SCAN.", "In a metal a hybrid usually overstates the moments of d electrons, so the larger moment needn't be the right one.", "The remaining notes are on the crystal's structure and ground state.", "The magnetic order is undecided, since the lowest states are too close to rank with confidence."]}, "run_times": {"this_property": ["HSE06 single point with band energies (16 atoms, 50 k-points, bands at 9 k-points, spin-polarised): 1.7 min on 16 vCPUs (Intel Xeon).", "HSE06 single point (16 atoms, 50 k-points, spin-polarised): 80 s on 16 vCPUs (Intel Xeon).", "Together these used 48 vCPU-minutes."]}}